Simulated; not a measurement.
{"material": "amorphous Nb₂O₅ on monolayer MoS₂", "family": "amorphous insulators on monolayer channels", "design": {"channel": "MoS2", "host": "Nb", "guest": null, "share": 0.3, "nitrogen": 0}, "what": "one periodic stack of amorphous Nb₂O₅ and monolayer MoS₂, with two interfaces", "formula": "Mo12Nb32H8O84S24", "method": "A stack is periodic, with one perfect trigonal prismatic sheet of 12 formula units between the two faces of a film of the insulator. The film was melted and quenched alone by the learned potential PET-MAD, with every mass set to 25 u, and four hydrogens on each face, which extra anions balance (two H₂O in an oxide). Restraints kept it within 21 Å, the anions apart, and each hydrogen on an anion near its face. That potential, with D3's dispersion, laid the sheet on the film and set the stack's height. Then r²SCAN+rVV10 relaxed its atoms for up to about eight steps at Γ, and r²SCAN at one other k-point lined up the sheet and the film's middle by the potentials at their atoms. The insulator's edges are medians over 6 cells of the glass alone, which PET-MAD quenched and r²SCAN relaxed. They are from PBE0 with 1/ε∞ of exact exchange, in one snapshot of PET-MAD's zero-point and 300 K vibrations. The sheet is cut from the 2H crystal, as r²SCAN+rVV10 relaxes that. Its edges are the free sheet's in HSE06, each moved as spin–orbit coupling moves r²SCAN's. The code is our DFT code, but for the crystal, the spin–orbit shifts and the glass's ε∞, which are VASP's.", "check_against_measurements": {"summary": "This method failed its check, against 20 barriers for holes by photoemission on MoS₂ and WS₂ of one or more layers. A change of insulator was 1.31 eV off (root mean square), where 0.5 was allowed and predicting no change gives 1.28. The values were 1.0 eV off, and the worst, one each of TiO₂ and ZnO, 2.5 eV. Three changes of channel on silica were 0.95 eV off, against 0.57. Six conduction edges by internal photoemission were from 0.4 eV too low to 1.4 eV too high. These figures are from before hydrogen was tethered to the anions in the melt. The channel's gap, which the barrier for electrons subtracts, is unchecked, as are the density, the permittivity and the bonds.", "properties": {}}, "caveats": ["The barriers rest on the dipoles of the film's faces, which the potential and the assumed amount of hydrogen set, and the standard errors leave that out. The potential feels no long-range field, and nothing keeps a film unpolarised. So a stack's barriers are for the film's middle, between faces whose own can differ by 2 eV. An insulator that is grown on a sheet may meet it quite differently, and its screening of the sheet's gap isn't included.", "A stack has a gap if r²SCAN gives it over 0.3 eV at its one k-point. The others are averaged in, and the mean is unsound if they are the majority.", "By our own rule, a cell is partly crystallised if its cations' strongest Bragg peak is over half a perfect crystal's. Glassy ones have 0.15 to 0.4 of it, and some lie between.", "The hybrid's gaps of these glasses can miss those of real films by about 2 eV either way. Silica's is 9.9 eV against a measured 8.9 (Afanas'ev and Stesmans, 2000).", "The quick quench leaves defects in some films, such as molecules of water, or silicon with under four anions."], "this_stack": {"electron_barrier_ev": 0.513, "hole_barrier_ev": 2.666, "r2scan_gap_at_one_k_point_ev": 1.578}, "mean_of_all_stacks": {"electron_barrier_ev": 0.379, "hole_barrier_ev": 2.801, "percent_with_a_gap": 100.0}, "partly_crystallised": false, "strongest_bragg_peak_of_the_cations": 0.238, "closest_pair_across_without_hydrogen": {"atoms": "S–O", "angstrom": 2.87}, "hydrogens_on_no_anion": 0, "oxygens_with_two_or_more_hydrogens": 2, "quench_ps": 15.3, "structure_from_learned_potential": {"lattice_angstrom": [[11.0, 0.0, 0.0], [-5.5, 9.526, 0.0], [0.0, 0.0, 27.414]], "sites_fractional": [["Mo", 0.1632, 0.6681, 0.0554], ["S", 0.8291, 0.3339, 0.9989], ["S", 0.8296, 0.3358, 0.1124], ["Mo", 0.3286, 0.0005, 0.0551], ["S", 0.9965, 0.6685, 0.9991], ["S", 0.9961, 0.6684, 0.1118], ["Mo", 0.162, 0.1676, 0.0551], ["S", 0.829, 0.8358, 0.9988], ["S", 0.829, 0.8345, 0.1118], ["Mo", 0.3276, 0.4999, 0.0557], ["S", 0.9952, 0.1683, 0.9988], ["S", 0.9966, 0.1689, 0.1122], ["Mo", 0.4954, 0.8346, 0.0555], ["S", 0.162, 0.501, 0.9989], ["S", 0.1618, 0.5016, 0.1123], ["Mo", 0.4953, 0.3339, 0.0552], ["S", 0.1626, 0.0013, 0.9984], ["S", 0.163, 0.0019, 0.1118], ["Mo", 0.6621, 0.6678, 0.055], ["S", 0.3286, 0.3344, 0.9985], ["S", 0.3281, 0.3335, 0.112], ["Mo", 0.829, 0.0021, 0.0556], ["S", 0.4939, 0.6663, 0.9992], ["S", 0.4956, 0.6673, 0.1121], ["Mo", 0.6622, 0.1681, 0.056], ["S", 0.3295, 0.8343, 0.9986], ["S", 0.3287, 0.835, 0.1121], ["Mo", 0.8293, 0.5012, 0.0551], ["S", 0.496, 0.1672, 0.9987], ["S", 0.4942, 0.1671, 0.112], ["Mo", 0.9965, 0.8356, 0.0553], ["S", 0.6624, 0.5013, 0.9984], ["S", 0.6635, 0.5025, 0.1113], ["Mo", 0.9959, 0.335, 0.0556], ["S", 0.6625, 0.0028, 0.9994], ["S", 0.662, 0.0016, 0.1126], ["Nb", 0.6052, 0.3448, 0.2459], ["O", 0.512, 0.3607, 0.1983], ["O", 0.0658, 0.2273, 0.4122], ["O", 0.1708, 0.9109, 0.6885], ["O", 0.2122, 0.6697, 0.6482], ["Nb", 0.1657, 0.0411, 0.7392], ["O", 0.2786, 0.0175, 0.4657], ["O", 0.7022, 0.6121, 0.3492], ["Nb", 0.3316, 0.9751, 0.4021], ["Nb", 0.9236, 0.4165, 0.3703], ["O", 0.144, 0.1522, 0.3238], ["O", 0.9871, 0.608, 0.3477], ["Nb", 0.6723, 0.0038, 0.3558], ["Nb", 0.6337, 0.7164, 0.537], ["O", 0.4766, 0.9017, 0.4856], ["O", 0.2027, 0.6959, 0.5255], ["O", 0.8858, 0.1985, 0.4998], ["O", 0.455, 0.4649, 0.3827], ["O", 0.9555, 0.4883, 0.589], ["Nb", 0.8745, 0.5485, 0.7457], ["O", 0.4351, 0.1869, 0.3927], ["O", 0.9114, 0.2059, 0.7666], ["Nb", 0.1494, 0.5938, 0.5844], ["Nb", 0.8446, 0.6165, 0.3132], ["O", 0.0382, 0.5604, 0.7292], ["O", 0.8723, 0.6879, 0.7108], ["O", 0.3869, 0.2861, 0.4953], ["O", 0.9634, 0.4131, 0.4349], ["O", 0.3975, 0.1084, 0.6516], ["O", 0.9689, 0.9614, 0.7079], ["Nb", 0.0234, 0.9622, 0.3414], ["O", 0.7146, 0.8994, 0.5141], ["O", 0.2007, 0.9497, 0.3576], ["O", 0.6538, 0.2058, 0.6556], ["Nb", 0.5429, 0.1119, 0.6015], ["O", 0.609, 0.8337, 0.9128], ["O", 0.4357, 0.6543, 0.5259], ["O", 0.9923, 0.2316, 0.2585], ["O", 0.8806, 0.6023, 0.8122], ["O", 0.832, 0.215, 0.3517], ["O", 0.0691, 0.767, 0.887], ["O", 0.7427, 0.3998, 0.345], ["Nb", 0.6509, 0.7915, 0.8574], ["O", 0.7949, 0.803, 0.7925], ["O", 0.6306, 0.6667, 0.6971], ["O", 0.7075, 0.9346, 0.7192], ["O", 0.9569, 0.8857, 0.4018], ["Nb", 0.6956, 0.0612, 0.4922], ["O", 0.8224, 0.9671, 0.2273], ["Nb", 0.5497, 0.3632, 0.3703], ["O", 0.2969, 0.467, 0.7538], ["O", 0.1285, 0.143, 0.7955], ["O", 0.1419, 0.3972, 0.8236], ["Nb", 0.5281, 0.2238, 0.7045], ["O", 0.4028, 0.419, 0.5907], ["Nb", 0.5978, 0.3429, 0.4958], ["O", 0.6472, 0.4231, 0.4332], ["O", 0.8819, 0.0179, 0.3361], ["O", 0.2609, 0.7835, 0.4219], ["O", 0.8266, 0.7288, 0.537], ["Nb", 0.9061, 0.8013, 0.467], ["Nb", 0.2139, 0.1021, 0.5112], ["O", 0.7258, 0.5436, 0.6217], ["O", 0.499, 0.3747, 0.6841], ["O", 0.3651, 0.1274, 0.7457], ["O", 0.4978, 0.3252, 0.3018], ["O", 0.5566, 0.5197, 0.5138], ["O", 0.1847, 0.205, 0.7106], ["Nb", 0.1199, 0.289, 0.7597], ["O", 0.1621, 0.2527, 0.5154], ["O", 0.5273, 0.2341, 0.5612], ["O", 0.4801, 0.6319, 0.8356], ["Nb", 0.059, 0.3133, 0.465], ["O", 0.6261, 0.1924, 0.4776], ["O", 0.2461, 0.6726, 0.8617], ["O", 0.4412, 0.681, 0.4261], ["O", 0.0762, 0.4203, 0.3389], ["O", 0.7672, 0.4615, 0.5265], ["O", 0.7906, 0.7468, 0.8805], ["O", 0.7833, 0.5252, 0.2532], ["O", 0.3745, 0.9142, 0.5991], ["O", 0.0166, 0.9965, 0.8659], ["O", 0.7096, 0.3833, 0.7333], ["O", 0.0266, 0.985, 0.4942], ["Nb", 0.7237, 0.0641, 0.7648], ["O", 0.6576, 0.0141, 0.2855], ["Nb", 0.8587, 0.5955, 0.5776], ["Nb", 0.7974, 0.8159, 0.7253], ["O", 0.6188, 0.8095, 0.3514], ["O", 0.6253, 0.1899, 0.2336], ["O", 0.6535, 0.0677, 0.5624], ["O", 0.2012, 0.467, 0.5717], ["O", 0.2968, 0.6878, 0.7603], ["O", 0.7051, 0.7131, 0.447], ["O", 0.6147, 0.7023, 0.6024], ["O", 0.0891, 0.3772, 0.6993], ["O", 0.4981, 0.991, 0.3696], ["O", 0.6782, 0.961, 0.8233], ["Nb", 0.5765, 0.6626, 0.3955], ["Nb", 0.2184, 0.9194, 0.6236], ["Nb", 0.349, 0.4381, 0.5293], ["O", 0.5956, 0.1162, 0.7495], ["O", 0.232, 0.4873, 0.4748], ["O", 0.3699, 0.5586, 0.6653], ["Nb", 0.3352, 0.7263, 0.4741], ["O", 0.054, 0.7579, 0.597], ["O", 0.2115, 0.0466, 0.5756], ["Nb", 0.5182, 0.5332, 0.65], ["Nb", 0.9502, 0.785, 0.8399], ["Nb", 0.2219, 0.5637, 0.7037], ["O", 0.9811, 0.6983, 0.4636], ["O", 0.9525, 0.8117, 0.2962], ["O", 0.7166, 0.0207, 0.4248], ["O", 0.0784, 0.8879, 0.7904], ["Nb", 0.2936, 0.5802, 0.8153], ["Nb", 0.0134, 0.2243, 0.3206], ["H", 0.7083, 0.986, 0.2622], ["H", 0.6391, 0.1212, 0.2538], ["H", 0.8115, 0.928, 0.1952], ["H", 0.8956, 0.0656, 0.2257], ["H", 0.1879, 0.7122, 0.8722], ["H", 0.9832, 0.0276, 0.8929], ["H", 0.0457, 0.7441, 0.9212], ["H", 0.0695, 0.0736, 0.8393]]}, "structure_after_r2scan": {"lattice_angstrom": [[11.0, 0.0, 0.0], [-5.5, 9.526, 0.0], [0.0, 0.0, 27.414]], "sites_fractional": [["Mo", 0.1413, 0.6787, 0.0531], ["S", 0.8068, 0.3447, 0.9961], ["S", 0.8066, 0.3461, 0.1102], ["Mo", 0.3071, 0.0117, 0.0525], ["S", 0.9743, 0.6791, 0.9966], ["S", 0.9738, 0.6786, 0.1098], ["Mo", 0.1406, 0.1788, 0.053], ["S", 0.8083, 0.8465, 0.9962], ["S", 0.8064, 0.8448, 0.1096], ["Mo", 0.3065, 0.5113, 0.0534], ["S", 0.9737, 0.1791, 0.9961], ["S", 0.9739, 0.1788, 0.1101], ["Mo", 0.4741, 0.8454, 0.0529], ["S", 0.1404, 0.5116, 0.9962], ["S", 0.1403, 0.512, 0.1103], ["Mo", 0.4738, 0.3454, 0.0529], ["S", 0.14, 0.0124, 0.9957], ["S", 0.1411, 0.0124, 0.1099], ["Mo", 0.6402, 0.6787, 0.0523], ["S", 0.3069, 0.3455, 0.9961], ["S", 0.3074, 0.3447, 0.1101], ["Mo", 0.8069, 0.0124, 0.053], ["S", 0.4716, 0.6768, 0.9963], ["S", 0.4743, 0.6787, 0.1099], ["Mo", 0.6402, 0.1787, 0.0533], ["S", 0.3076, 0.8449, 0.9957], ["S", 0.3077, 0.8458, 0.1098], ["Mo", 0.8066, 0.5118, 0.0527], ["S", 0.4742, 0.1787, 0.9959], ["S", 0.4727, 0.1779, 0.1096], ["Mo", 0.9743, 0.8462, 0.0531], ["S", 0.64, 0.5117, 0.9954], ["S", 0.641, 0.5133, 0.1091], ["Mo", 0.9736, 0.3457, 0.0532], ["S", 0.6406, 0.0134, 0.9964], ["S", 0.6402, 0.0119, 0.1102], ["Nb", 0.6052, 0.3383, 0.2452], ["O", 0.5153, 0.356, 0.1973], ["O", 0.0735, 0.2248, 0.4122], ["O", 0.1815, 0.9099, 0.6901], ["O", 0.2178, 0.6677, 0.6484], ["Nb", 0.1745, 0.0427, 0.7407], ["O", 0.2873, 0.0147, 0.466], ["O", 0.7065, 0.6047, 0.3501], ["Nb", 0.3378, 0.9693, 0.4021], ["Nb", 0.9248, 0.409, 0.3715], ["O", 0.148, 0.1462, 0.3236], ["O", 0.9893, 0.601, 0.3482], ["Nb", 0.6772, 0.9961, 0.3558], ["Nb", 0.6395, 0.7128, 0.5371], ["O", 0.4824, 0.8965, 0.488], ["O", 0.2097, 0.6912, 0.5274], ["O", 0.8935, 0.1898, 0.5006], ["O", 0.4625, 0.4608, 0.3856], ["O", 0.9588, 0.4827, 0.589], ["Nb", 0.8817, 0.5446, 0.7471], ["O", 0.4437, 0.1805, 0.3924], ["O", 0.918, 0.2075, 0.7686], ["Nb", 0.153, 0.5853, 0.5854], ["Nb", 0.8484, 0.6101, 0.3131], ["O", 0.0443, 0.5554, 0.7294], ["O", 0.8808, 0.6854, 0.7128], ["O", 0.394, 0.2823, 0.4955], ["O", 0.9677, 0.4064, 0.4361], ["O", 0.4059, 0.1038, 0.6523], ["O", 0.98, 0.9601, 0.7075], ["Nb", 0.0287, 0.9571, 0.3421], ["O", 0.7178, 0.8916, 0.5122], ["O", 0.2069, 0.9448, 0.3578], ["O", 0.6637, 0.2095, 0.6551], ["Nb", 0.5515, 0.1079, 0.6018], ["O", 0.6284, 0.8405, 0.9139], ["O", 0.4398, 0.6486, 0.5278], ["O", 0.9912, 0.2244, 0.261], ["O", 0.8939, 0.6001, 0.8136], ["O", 0.8364, 0.2093, 0.3534], ["O", 0.0803, 0.7785, 0.8888], ["O", 0.7455, 0.3915, 0.3444], ["Nb", 0.6627, 0.7942, 0.8583], ["O", 0.8043, 0.8061, 0.7931], ["O", 0.6408, 0.6672, 0.6976], ["O", 0.7204, 0.9364, 0.7193], ["O", 0.9667, 0.8812, 0.4029], ["Nb", 0.7009, 0.0588, 0.4919], ["O", 0.8212, 0.9625, 0.226], ["Nb", 0.555, 0.358, 0.37], ["O", 0.3043, 0.4686, 0.7557], ["O", 0.1354, 0.1434, 0.7973], ["O", 0.1513, 0.3982, 0.8256], ["Nb", 0.5368, 0.2223, 0.7043], ["O", 0.4129, 0.4185, 0.5902], ["Nb", 0.6048, 0.342, 0.4963], ["O", 0.6572, 0.4148, 0.433], ["O", 0.8868, 0.0123, 0.3378], ["O", 0.2683, 0.7782, 0.4226], ["O", 0.8319, 0.7256, 0.538], ["Nb", 0.9163, 0.799, 0.4683], ["Nb", 0.2235, 0.0968, 0.5126], ["O", 0.7345, 0.545, 0.6232], ["O", 0.5065, 0.3731, 0.6833], ["O", 0.3729, 0.1276, 0.7461], ["O", 0.5012, 0.324, 0.3022], ["O", 0.5626, 0.5172, 0.5111], ["O", 0.1925, 0.2062, 0.7131], ["Nb", 0.1254, 0.289, 0.7632], ["O", 0.1704, 0.2483, 0.5155], ["O", 0.5312, 0.2253, 0.5601], ["O", 0.4879, 0.6364, 0.8376], ["Nb", 0.0644, 0.3079, 0.4655], ["O", 0.6338, 0.1876, 0.4778], ["O", 0.2495, 0.6748, 0.8605], ["O", 0.4545, 0.6796, 0.4297], ["O", 0.0784, 0.416, 0.3399], ["O", 0.7714, 0.4604, 0.5274], ["O", 0.7924, 0.7326, 0.8795], ["O", 0.7848, 0.5172, 0.2537], ["O", 0.3863, 0.9098, 0.6012], ["O", 0.9959, 0.9926, 0.8662], ["O", 0.7143, 0.3809, 0.7351], ["O", 0.0357, 0.9824, 0.4958], ["Nb", 0.7308, 0.0631, 0.765], ["O", 0.6647, 0.0115, 0.2859], ["Nb", 0.8671, 0.5959, 0.579], ["Nb", 0.809, 0.817, 0.7259], ["O", 0.6246, 0.8023, 0.3513], ["O", 0.6192, 0.1794, 0.2329], ["O", 0.6614, 0.0646, 0.5626], ["O", 0.2048, 0.4583, 0.573], ["O", 0.3051, 0.6893, 0.7607], ["O", 0.7173, 0.7075, 0.4466], ["O", 0.6214, 0.7015, 0.6027], ["O", 0.0995, 0.3755, 0.7005], ["O", 0.5023, 0.9822, 0.3695], ["O", 0.6816, 0.9587, 0.8224], ["Nb", 0.5854, 0.6585, 0.3966], ["Nb", 0.2285, 0.9118, 0.6258], ["Nb", 0.3547, 0.4335, 0.5296], ["O", 0.601, 0.1115, 0.7477], ["O", 0.2359, 0.4841, 0.4759], ["O", 0.3778, 0.5579, 0.6661], ["Nb", 0.3412, 0.7214, 0.4755], ["O", 0.0598, 0.7533, 0.5983], ["O", 0.2212, 0.0379, 0.5764], ["Nb", 0.5271, 0.5344, 0.651], ["Nb", 0.9556, 0.7811, 0.8409], ["Nb", 0.2289, 0.5624, 0.705], ["O", 0.993, 0.697, 0.467], ["O", 0.955, 0.8061, 0.2972], ["O", 0.7203, 0.0144, 0.4249], ["O", 0.0834, 0.8893, 0.7917], ["Nb", 0.3028, 0.5825, 0.8163], ["Nb", 0.0196, 0.221, 0.3225], ["H", 0.7133, 0.9839, 0.2612], ["H", 0.6388, 0.1161, 0.254], ["H", 0.801, 0.932, 0.1926], ["H", 0.8953, 0.0608, 0.2256], ["H", 0.1973, 0.72, 0.8719], ["H", 0.0203, 0.0248, 0.8996], ["H", 0.0482, 0.7438, 0.922], ["H", 0.0615, 0.0681, 0.8425]]}, "definitions": "The barrier for holes is the channel's valence edge less the insulator's, and that for electrons is the insulator's conduction edge less the channel's. By our own rule, the glass's valence edge passes over one filled level for every 20 anions, which in oxides usually puts it 0.2 to 0.7 eV under the highest, and with nitrogen can put it further. Its conduction edge passes over up to as many empty levels that are spread over fewer than ten atoms.", "run_times": ["r²SCAN and HSE06 on the channel in our DFT code, 2 runs (3 to 12 atoms): 8 to 30 s each on 16 vCPUs (AMD EPYC, Intel Xeon).", "melt, quench and vibrations of the glass with PET-MAD, 6 runs (98 atoms): 1,696 to 1,790 s each on 4 vCPUs (Intel Xeon).", "r²SCAN relaxation of the glass in our DFT code, 6 runs (98 atoms): 217 to 749 s each on 16 vCPUs (AMD EPYC, Intel Xeon).", "levels of the glass in our DFT code, once with HSE06 and twice with dielectric-dependent PBE0, 6 runs (98 atoms): 242 to 459 s each on 16 vCPUs (AMD EPYC).", "melt and quench of the film with PET-MAD, 16 runs (124 atoms): 790 to 2,065 s each on 4 vCPUs (AMD EPYC, Intel Xeon).", "relaxation of the sheet on the film with PET-MAD and D3, 16 runs (160 atoms): 297 to 2,039 s each on 4 vCPUs (AMD EPYC, Intel Xeon).", "r²SCAN+rVV10 relaxation of the stack in our DFT code, 16 runs (160 atoms): 59 to 132 s each on 16 vCPUs (AMD EPYC, Intel Xeon)."]}